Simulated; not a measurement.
{"formula": "C6H10Cl4CuN8", "space_group": "P2_1/c", "property": "electric field gradients and quadrupole couplings", "method": {"name": "r²SCAN+rVV10", "program": "dft", "known_error": "In our tests on 74 crystals, none a known magnet or with a U, 83 quadrupole couplings lay typically 10% from the measured ones, but small ones can be far off, and in four salts with nearly degenerate d orbitals Fe's Mössbauer splittings were mostly 1.6 to 3 times too large."}, "notes": ["The gradients are for atoms at rest. Vzz is the tensor's principal value of largest size. A coupling is the size of eQVzz/h, for the isotope's tabulated quadrupole moment Q (Stone, IAEA, INDC(NDS)-0833, 2021). A site's number counts its element's sites in the structure's order.", "The gradients are those of the magnetic state, whose order, uneven filling of the orbitals or slight distortion can give a site a gradient or an asymmetry that the structure's symmetry forbids. Where it makes a site's atoms differ, the largest is given. An NQR line leaves out the hyperfine field of that order, which would split it.", "Our tests had no ²H, and no ¹⁴N in a molecule. Where water or a CH₃, NH₃ or NH₄ group turns, a measured coupling is an average, and can be far smaller.", "The remaining notes are on the crystal's structure and ground state.", "Without a U, the gap in r²SCAN+rVV10 of a compound with moments on an open d shell can be several times too narrow.", "r²SCAN+rVV10 can choose the wrong magnetic order, or give one to a crystal that really has none."], "caution": "Some of these results are doubtful; see the notes after them.", "values": {"sites": {"Cu": {"Vzz_1e21_V_per_m2": -9.28, "asymmetry": 0.04, "Vzz_axis": "at 90° to its shortest bond (to N)", "isotope": "63Cu", "quadrupole_coupling_size_MHz": 49.4, "highest_NQR_line_MHz": 24.7}, "C1": {"Vzz_1e21_V_per_m2": -2.86, "asymmetry": 0.48}, "C2": {"Vzz_1e21_V_per_m2": 4.19, "asymmetry": 0.36}, "C3": {"Vzz_1e21_V_per_m2": 4.59, "asymmetry": 0.37}, "N1": {"Vzz_1e21_V_per_m2": 5.57, "asymmetry": 0.99, "isotope": "14N", "quadrupole_coupling_size_MHz": 2.75, "highest_NQR_line_MHz": 2.74}, "N2": {"Vzz_1e21_V_per_m2": -9.56, "asymmetry": 0.46, "isotope": "14N", "quadrupole_coupling_size_MHz": 4.73, "highest_NQR_line_MHz": 4.09}, "N3": {"Vzz_1e21_V_per_m2": -4.87, "asymmetry": 0.78, "isotope": "14N", "quadrupole_coupling_size_MHz": 2.41, "highest_NQR_line_MHz": 2.27}, "N4": {"Vzz_1e21_V_per_m2": -9.03, "asymmetry": 0.67, "isotope": "14N", "quadrupole_coupling_size_MHz": 4.46, "highest_NQR_line_MHz": 4.09}, "H1": {"Vzz_1e21_V_per_m2": 2.74, "asymmetry": 0.06, "isotope": "2H", "quadrupole_coupling_size_MHz": 0.189, "highest_NQR_line_MHz": 0.145}, "H2": {"Vzz_1e21_V_per_m2": 2.6, "asymmetry": 0.09, "isotope": "2H", "quadrupole_coupling_size_MHz": 0.18, "highest_NQR_line_MHz": 0.139}, "H3": {"Vzz_1e21_V_per_m2": 2.69, "asymmetry": 0.08, "isotope": "2H", "quadrupole_coupling_size_MHz": 0.186, "highest_NQR_line_MHz": 0.143}, "H4": {"Vzz_1e21_V_per_m2": 2.66, "asymmetry": 0.05, "isotope": "2H", "quadrupole_coupling_size_MHz": 0.184, "highest_NQR_line_MHz": 0.14}, "H5": {"Vzz_1e21_V_per_m2": 2.7, "asymmetry": 0.05, "isotope": "2H", "quadrupole_coupling_size_MHz": 0.187, "highest_NQR_line_MHz": 0.142}, "Cl1": {"Vzz_1e21_V_per_m2": 13.0, "asymmetry": 0.08, "isotope": "35Cl", "quadrupole_coupling_size_MHz": 25.7, "highest_NQR_line_MHz": 12.8}, "Cl2": {"Vzz_1e21_V_per_m2": 35.8, "asymmetry": 0.0, "isotope": "35Cl", "quadrupole_coupling_size_MHz": 70.8, "highest_NQR_line_MHz": 35.4}}}, "structure": {"cell": {"a": 13.652, "b": 6.664, "c": 7.116, "beta": 97.52}, "sites": [["Cu", "2a", 0, 0, 0], ["C", "4e", 0.138, 0.1548, 0.5296], ["C", "4e", 0.2811, 0.5797, 0.1173], ["C", "4e", 0.3821, 0.5631, 0.052], ["N", "4e", 0.1255, 0.1501, 0.0479], ["N", "4e", 0.2123, 0.0727, 0.1296], ["N", "4e", 0.2311, 0.114, 0.5996], ["N", "4e", 0.2764, 0.2145, 0.1619], ["H", "4e", 0.085, 0.0458, 0.4677], ["H", "4e", 0.2332, 0.6857, 0.0324], ["H", "4e", 0.2872, 0.626, 0.2654], ["H", "4e", 0.3775, 0.5129, 0.9055], ["H", "4e", 0.431, 0.0348, 0.6437], ["Cl", "4e", 0.067, 0.7111, 0.294], ["Cl", "4e", 0.437, 0.6921, 0.564]], "relaxed_in": "r²SCAN+rVV10", "starting_structure": "a measured one from the Crystallography Open Database"}, "ground_state": {"method": "r²SCAN+rVV10", "program": "dft", "energy_above_hull_meV_per_atom": 335, "magnetic_order": "ferromagnetic", "kind_of_order_is_decided_in_this_method": false}, "notes_on_the_results": {"notes": ["Among the atoms of Cu, Vzz lies along 2 different directions.", "By Löwdin's projections, Cu's d orbitals hold 9.36 electrons, and dxy + dx²−y² − (dxz + dyz)/2 − dz² is −0.53, with z along the axis of Vzz. These counts move charge from anions to cations, so they compare only between sites with like neighbours, and to about 0.03 electron. A positive imbalance makes Vzz more positive, but uneven p orbitals, which aren't counted, often outweigh it.", "Where the asymmetry is near 1, Vzz's sign and axis say little.", "The remaining notes are on the crystal's structure and ground state.", "The magnetic order is undecided, since the lowest states are too close to rank with confidence."]}, "run_times": {"this_property": ["r²SCAN+rVV10 single point with electric field gradients (58 atoms, 64 k-points, spin-polarised): 1.7 min on 16 vCPUs (Intel Xeon).", "r²SCAN+rVV10 single point (58 atoms, 64 k-points, spin-polarised): 2.9 min on 16 vCPUs (Intel Xeon).", "Together these used 75 vCPU-minutes."]}}